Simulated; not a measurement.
{"formula": "Fe2ZrAl", "space_group": "Pmma", "property": "orbital make-up of the electronic states", "method": {"name": "r²SCAN, with Löwdin's projections of the states", "program": "our DFT code", "known_error": "In our tests on 61 crystals, our DFT code and VASP agreed within 0.05 eV on a centre and 1 point on a share nine times in ten, but another choice of orbitals often changes a share by 10 to 60% of itself, and typically moves a centre by 0.1 eV, or by 0.3 for an early metal's d and 0.7 for a metal's p."}, "notes": ["Our DFT code projects the states on free atoms' orbitals, made orthogonal by Löwdin's method, and our own script averages over energy, so counts and shares are approximate.", "A shell's centre is the mean energy of the middle 80% of its filled states, over all its element's atoms, and its marks are the means around their 10% and 90% points. Its count includes its share of the bonds, so a formally empty shell has one too.", "Energies are from the Fermi level, and states are counted down to −12 eV, or −17 for Zr 4d and Al 3p. A shell may have gaps between its marks, so its centre is a mean and needn't be a level. Weight in a distant band can pull a mark far out, and the centre too.", "Densities of states are of both spins, and are converged to about 5%, except beside narrow peaks and in dips. Those at the Fermi level are averaged over about 0.1 eV, so beside a steep edge they take in its tail.", "The rest of the states lies in shells that aren't named, such as most elements' outer s, or in no orbital, as between the atoms. Most metals' empty p shells aren't projected on, so their neighbours' counts and shares take in part of that weight.", "The remaining notes are on the crystal's structure and ground state.", "r²SCAN puts the magnetic metals Cr, Fe and Co too low in energy beside many of their compounds, so one that has been made can seem unstable, most of all where that element is among its competing phases.", "r²SCAN can give a metal moments that are too large, or that the real one lacks, and can choose the wrong order."], "structure": {"cell": {"a": 4.801, "b": 3.967, "c": 6.489}, "sites": [["Fe", "2a", 0, 0, 0], ["Fe", "2f", 0.25, 0.5, 0.1135], ["Zr", "2f", 0.25, 0.5, 0.6936], ["Al", "2e", 0.25, 0, 0.3545]], "relaxed_in": "r²SCAN", "starting_structure": "a calculated one from the Alexandria database"}, "values": {"filled_shells": {"Fe 3d": {"electrons_per_atom": 6.8, "centre_eV": -2.48, "lower_mark_eV": -4.3, "upper_mark_eV": -0.8}, "Zr 4d": {"electrons_per_atom": 3.2, "centre_eV": -2.13, "lower_mark_eV": -4.8, "upper_mark_eV": -0.4}, "Al 3p": {"electrons_per_atom": 2.5, "centre_eV": -2.92, "lower_mark_eV": -5.8, "upper_mark_eV": -0.7}}, "states_at_the_fermi_level_per_eV_per_atom": 0.59, "mean_states_per_eV_per_atom_in_ranges_from_the_fermi_level": {"−1.5 to 0 eV": 0.9, "−0.3 to 0 eV": 0.65, "0 to 0.3 eV": 0.62, "0 to 1.5 eV": 0.77}, "shares_at_the_fermi_level_percent": {"Fe 3d": 45, "Zr 4d": 31, "Al 3p": 12, "the rest": 12}, "states_at_the_fermi_level_per_eV_per_atom_of_its_element": {"Fe 3d": 0.53, "Zr 4d": 0.73, "Al 3p": 0.29}}, "ground_state": {"method": "r²SCAN", "program": "our DFT code", "energy_above_hull_meV_per_atom": 72, "magnetic_order": "antiferromagnetic"}, "notes_on_the_results": {"notes": ["Within 1.5 eV of the Fermi level the density of states, per eV and atom and averaged over about 0.1 eV, is highest (1.35) at −0.80 eV. Within 1.5 eV of the Fermi level it is lowest (0.47) at +0.40 eV."]}, "run_times": {"this_property": ["Our DFT code, r²SCAN single point with density of states (16 atoms, 216 k-points, 1,190-point k-mesh for the density of states, spin-polarised): 33 s on 16 vCPUs (AMD EPYC)."]}}